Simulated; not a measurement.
{"material": "amorphous Ge₃₀Si₃₀Se₄₀", "nominal_atomic_percent": {"Ge": 30.0, "Se": 40.0, "Si": 30.0}, "how_its_cells_were_made": "A learned potential (a NEP) cooled 6 melts of about 100 atoms (starting temperature 1200 K) at 0.7 K/ps, under 0.3 GPa, and another, PET-MAD, annealed them. VASP, in r²SCAN+rVV10 without spin, then relaxed each glass's atoms and volume at 0 K. The melts were cooled under a load, which was chosen to bring six trial glasses near their measured densities. So fast a quench leaves more disorder than a real glass has, and the composition may really crystallise or unmix.", "cells": 6, "density": {"method": "The volume that VASP's r²SCAN+rVV10 gave after the learned potential's quench.", "known_error": "It was about 4% under the measured density in 32 chalcogenide glasses and films.", "g_per_cm3": 3.98}, "thermal_conductivity": {"method": "Calculated by the harmonic theory of Allen and Feldman, in r²SCAN+rVV10 without spin, by our plane-wave PAW DFT code. That relaxed each cell's atoms again at its volume, to 0.003 eV/Å, and found its force constants by perturbation theory, at 300 eV and Γ. They were interpolated to 4×4×4 wavevectors, with the long-ranged forces of the Born charges. Those forces are left out in cells 2 and 6, where the filled and empty levels at that k-point, which may be a defect's, lie within 0.5 eV, and the levels there are smeared by 0.05 eV. A mode's diffusivity sums its couplings to the others by the heat flux, and we gave that sum's delta function a Gaussian's standard deviation of 0.54 to 0.57 meV, which is four spacings of the lower half of the modes. The modes have Bose–Einstein statistics, and the structure is frozen at every temperature. Anharmonicity, the long free paths of sound waves, any electrons' heat and a film's interfaces are left out.", "known_error": "It usually reads low, and it failed its check on changes. For about 35 chalcogenide glasses and films at room temperature, it gave a median of about 0.75 of the measured value, and 0.6 to 1.15 for eight in ten. Most bulk selenides read about 0.7, as did Ge₂Sb₂Te₅, the best-measured film, while one laboratory's films and two Te-rich glasses mostly read high. It followed the changes among bulk Ge–Ga–Se glasses, but among like tellurides it did worse than assuming none. Other temperatures are unchecked, and many such glasses soften or crystallise below 600 K.", "numerical_tests": "In tests on about ten chalcogenide cells, another k-point moved the value at 300 K by up to 4%, and the recommended 500 eV by about 1% at most. Leaving out the Born charges' forces lowered it by 2 to 6%. VASP's force constants, with our own sum, gave 7% more in one cell. Twice the atoms moved GeSe₂'s by −1 ± 3%.", "at_300_k_w_per_m_k": 0.214, "its_standard_error_over_the_cells": 0.002, "by_cell_at_300_k_w_per_m_k": {"1": 0.209, "2": 0.218, "3": 0.22, "4": 0.211, "5": 0.207, "6": 0.218}, "thermal_diffusivity_at_300_k_mm2_per_s": 0.148, "by_temperature_w_per_m_k": {"100 K": 0.18, "150 K": 0.198, "200 K": 0.207, "250 K": 0.211, "300 K": 0.214, "400 K": 0.217, "500 K": 0.218, "600 K": 0.219}}, "minimum_thermal_conductivity": {"method": "Cahill and Pohl's formula, for comparison, with the speeds of sound from Voigt's averages of VASP's r²SCAN+rVV10 elastic constants. For those a learned potential proposed how the ions follow a strain.", "known_error": "It reads high. For about 35 chalcogenides, the value at 300 K was a median 1.3 times the measured one, and 1.1 to 2.1 for eight in ten. Such cells' Young's moduli average about 14% under the measured ones, so the speeds are probably a little low.", "longitudinal_and_transverse_speeds_km_per_s": [3.49, 2.0], "at_300_k_w_per_m_k": 0.46, "at_high_temperature_w_per_m_k": 0.48}, "thermodynamics": {"method": "Our harmonic sums over the same r²SCAN+rVV10 modes of our DFT code, at constant volume.", "known_error": "They weren't checked against measurements. They leave out anharmonicity, expansion, the glass transition and the configurational entropy.", "heat_capacity_j_per_g_k": {"100 K": 0.227, "150 K": 0.289, "200 K": 0.326, "250 K": 0.349, "300 K": 0.363, "400 K": 0.379, "500 K": 0.388, "600 K": 0.392}, "vibrational_entropy_at_300_k_j_per_k_and_mole_of_atoms": 33.1, "zero_point_energy_mev_per_atom": 38.1}, "vibrations": {"method": "Our sums over the same harmonic r²SCAN+rVV10 modes and Allen–Feldman diffusivities of our DFT code, with the cells pooled. A participation ratio is 1 where all atoms share a mode's energy equally.", "known_error": "They weren't checked against measurements. In four cells of various glasses, VASP's wavenumbers agreed within about 5 cm⁻¹ (root mean square). So small a cell describes the lowest band poorly, and overstates a localised mode's participation ratio.", "columns": ["per cent of the modes", "their mean diffusivity in mm²/s", "per cent of the conductivity at 300 K", "their mean participation ratio at Γ", "per cent of the infrared intensity at Γ, by the Born charges of cells 1, 3, 4 and 5"], "by_wavenumber_per_cm": {"0 to 50": [7.7, 0.423, 24.4, 0.28, 1.2], "50 to 100": [21.4, 0.25, 39.7, 0.39, 4.6], "100 to 150": [17.4, 0.158, 20.0, 0.42, 5.8], "150 to 200": [9.6, 0.105, 7.2, 0.27, 9.2], "200 to 250": [10.8, 0.054, 4.0, 0.19, 11.4], "250 to 300": [7.6, 0.024, 1.2, 0.13, 9.9], "300 to 350": [4.1, 0.01, 0.3, 0.06, 6.2], "350 to 400": [8.4, 0.034, 1.6, 0.09, 23.7], "400 to 450": [7.4, 0.03, 1.2, 0.08, 18.3], "450 to 500": [4.5, 0.013, 0.3, 0.05, 8.9], "500 to 550": [0.8, 0.002, 0.0, 0.04, 0.6]}}, "dielectric_response": {"method": "Perturbation theory in r²SCAN+rVV10 by our DFT code, on one shifted k-point, with the ions' part from the harmonic modes at Γ. One soft mode can dominate that part in a cell, so these are medians over cells 1, 3, 4 and 5.", "known_error": "These weren't checked against measurements, and defect levels in a quenched cell's gap can inflate them. In 99 chalcogenide cells the electronic constant was a median 6% above that of a method in VASP, and the static one 9%. In cells 1, 3, 4 and 5, the program warned that the k-points may be too few for this response.", "electronic_dielectric_constant": 9.9, "static_dielectric_constant": 13.8, "mean_born_charges_e": {"Ge": 0.94, "Se": -1.64, "Si": 1.23}}, "run_times": ["r²SCAN+rVV10 relaxation, perturbation theory with a field and Allen–Feldman sums in our DFT code, 4 runs (100 atoms): 715 to 791 s each on 16 vCPUs (AMD EPYC).", "r²SCAN+rVV10 relaxation, perturbation theory and Allen–Feldman sums in our DFT code, 2 runs (100 atoms): 603 to 662 s each on 16 vCPUs (AMD EPYC)."]}